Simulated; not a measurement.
{"property": "XPS core-level shifts at a defect", "host": "germanium", "formula": "Ge", "space_group": "Fd-3m", "defect": "S on a site of Ge", "symbol": "S_Ge(+2)", "charge": 2, "method": "Every value is calculated by DFT, and not measured, in the plane-wave PAW program VASP 6.6.1. The cell has 216 sites, on the measured lattice (at 298 K, doi:10.1107/S0021889875010965), with one mean-value k-point, a cutoff of 410 eV, a finer grid for the density than usual and the PAW files Ge_GW and S_GW. The Ge that gets a hole has Ge_d_GW instead, whose d shell is in the valence, both with the hole and without, but not in the relaxation or the table of atoms. The start is the lowest state of this charge in an earlier search of many sites, shapes and spins, in r²SCAN and HSE06. Its relaxation is in the meta-GGA r²SCAN, as a closed shell. That state's bonds, charges and core levels are used to choose at most three atoms, within 5.5 Å of the defect. On that structure, r²SCAN, the screened hybrid HSE06 and the GGA PBEsol give each one's binding energy as the difference of two total energies (ΔSCF), without and with a whole core hole. Its electron leaves the cell, the valence electrons relax, and the atoms and the other core electrons are held. The hole has no spin, and there is no spin–orbit coupling. Such an energy holds a constant of the PAW file, so only its shift is given, from a reference in the same supercell. Our own code aligns each cell with the perfect one by its far atoms' core levels, and takes out the potential of a charged defect's images, as Kumagai and Oba's point charges (Phys. Rev. B 89, 195205) in the crystal's calculated static permittivity. Bader charges are from critic2, with the smooth valence density summed in the whole density's basins, so they can differ from all-electron ones. The warm-ups start from neutral atoms' density, which in a charged cell draws a harmless warning from VASP's mixer (BRMIX).", "definitions": "A positive shift is to a higher binding energy. It's that between two peaks of one sample, with one Fermi level, in the limit of few defects. A defect that moves the Fermi level also moves all the peaks together, which isn't counted. A charged defect's own potential is counted, with no screening by free carriers or by a nearby defect of the other sign. The initial-state part is from the Kohn–Sham core level in the ground state, and the screening part is the rest, which is negative where the electrons screen the hole better than at the reference. The final state is the one that an SCF with a closed shell reached, and there are no satellites, widths or intensities. Few atoms lie beside a dilute defect, so a shift doesn't show that its peak could be seen. A small v is a vacancy.", "lab_check": "This method missed its lab check, whose mark was a mean miss of 25%. On 36 shifts of a host's atom with one or two known bonds changed, r²SCAN's mean miss was 0.63 eV, or 56% of the measured shifts' mean size (59% in HSE06 and 52% in PBEsol). Of the 34 that were measured at 0.3 eV or more, it gave 33 the right sign and 1 almost no shift, but it gave the smaller shift of Si–H in silicon the wrong sign. All are lines of O, C, Si, Ge or As, so no metal's line was checked, and none was measured at a lone defect in a bulk crystal. They are of the same bond at a surface, at an interface or in a film, where its strain, screening and charge differ. Our shift was too large in 13 of the 14 where our defect was charged (mostly O–H), and too small in 15 of the 22 where it was neutral. On 6 shifts between two forms of a guest, mostly in heavily doped or implanted samples, r²SCAN's mean miss was 2.55 eV (89%), with every sign right. Most of that miss is from two shifts in SiO₂ between forms of opposite charge, which it made about 2.5 times too large.", "known_error": "In our tests in r²SCAN, a cell about twice as large moved 35 shifts at 16 charged defects by a mean 0.02 eV (1.5% of their mean size) and at most 0.08, and 12 shifts at 6 neutral ones by a mean 0.04 eV (6%) and at most 0.15, at a deep defect in silicon. A cutoff of 600 eV with harder PAW files for the light elements moved 20 shifts by a mean 0.01 eV (0.7%). Like atoms' core levels in the perfect cells differ by up to 0.04 eV, and mostly by under 0.01, so a shift of under 0.1 eV means little. Searching 61 defects again, with three times the random moves, found a lower state at 7 of their 183 stable charges (4%).", "notes": ["With one k-point, atoms that should be alike beside a deep defect in silicon can differ in their places and shifts, and the most shifted of them is the one given. This host's narrow gap probably gives it the same error.", "In our tests on a few gas molecules, the frozen core of this PAW file for S made S 2p shifts about 6% larger than all-electron ΔSCF's in PySCF."], "lines": [{"line": "S 2p", "atom": "S1", "which": "the defect's own S", "neighbours_in_r²SCAN": "4 Ge at 2.51 to 2.52 Å", "Bader_charge_in_r²SCAN_e": -0.76, "against": "the line of S_Ge(0) in the same crystal", "no_value": {"r²SCAN": "With the core hole, the far atoms feel about half of the usual charge or less, by a rough test of ours. So unless a filled defect level is only polarised, the valence band may have given the defect much of an electron, leaving a hole spread over the cell, whose energy this cell can't give."}}, {"line": "Ge 2p", "atom": "Ge3", "which": "the Ge whose bonds the defect changes most, or one of several such, which is on or near a site of its own, 2.5 Å from the nearest part of the defect", "neighbours_in_r²SCAN": "3 Ge at 2.46 Å and 1 S at 2.52 Å", "Bader_charge_in_r²SCAN_e": 0.21, "against": "the line of Ge in the perfect crystal", "no_value": {"r²SCAN": "With the core hole, the far atoms feel about half of the usual charge or less, by a rough test of ours. So unless a filled defect level is only polarised, the valence band may have given the defect much of an electron, leaving a hole spread over the cell, whose energy this cell can't give."}}], "structure_in_r²SCAN": {"shape": "One S lies on a 4-fold site of Ge, with 4 Ge at 2.51 to 2.52 Å.", "largest_force_eV_per_Å": 0.02, "triplet_above_the_closed_shell_at_this_structure_and_k_point_eV": 0.44, "nearest_and_most_shifted_atoms": {"columns": "atom, x, y and z (Å from the defect's middle), Bader charge (e), and initial-state shift (eV; Ge 2p and S 2p) from its own site in the perfect crystal, or for one of the defect's own atoms from its reference. The initial-state shifts of Ge are rough here, with the d shell frozen, which has moved them by up to 0.6 eV, or more than their size", "rows": ["S1 0.000 0.000 0.000 -0.76 +1.32", "Ge2 -1.447 -1.447 1.448 +0.21 +1.19", "Ge3 1.463 1.463 1.444 +0.21 +1.22", "Ge4 1.463 -1.444 -1.463 +0.21 +1.22", "Ge5 -1.445 1.464 -1.464 +0.21 +1.22", "Ge6 -2.828 -2.828 -0.046 +0.00 +0.46", "Ge7 -2.828 0.046 2.829 +0.00 +0.46", "Ge8 0.047 -2.828 2.829 +0.00 +0.46", "Ge9 2.841 -0.034 2.827 +0.00 +0.46", "Ge10 -0.033 2.841 2.827 +0.00 +0.46", "Ge11 -0.033 -2.826 -2.841 +0.00 +0.46", "Ge12 2.841 -2.827 0.034 +0.00 +0.46", "Ge13 -2.826 -0.033 -2.841 +0.00 +0.46", "Ge14 -2.827 2.841 0.034 +0.00 +0.46", "Ge15 2.844 2.844 -0.053 +0.00 +0.46", "Ge16 2.844 0.054 -2.844 +0.00 +0.46", "Ge17 0.054 2.845 -2.845 +0.00 +0.46"]}, "references": {"S_Ge(0)": "One S lies between the sites, with 3 Ge at 2.38 Å. A 4-fold site of Ge is empty, 1.08 Å from the S."}, "primitive_cell_Å": ["0.0000 2.8289 -2.8289", "-2.8285 -2.8288 0.0000", "0.0000 2.8289 2.8289"], "supercell_matrix": [[3, 6, 3], [3, 0, 3], [3, 0, -3]], "nearest_image_Å": 17}, "run_times": ["r²SCAN relaxation in VASP, with core levels and a triplet's single point, 2 runs (216 atoms): 1,543 to 1,707 s each on 16 vCPUs (AMD EPYC).", "r²SCAN relaxation of the perfect cell in VASP, with core levels (216 atoms): 403 s on 16 vCPUs (AMD EPYC).", "r²SCAN single point in VASP, and its Bader charges in critic2, 3 runs (216 atoms): 632 to 897 s each on 16 vCPUs (AMD EPYC, Intel Xeon).", "r²SCAN single points without a core hole and with each, in VASP, from a semilocal warm-up, 4 runs (216 atoms): 687 to 1,184 s each on 16 vCPUs (AMD EPYC, Intel Xeon)."]}